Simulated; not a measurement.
{"formula": "C9H17Cl4N3O5Pt", "space_group": "P-1", "property": "electric field gradients and quadrupole couplings", "method": {"name": "r²SCAN+rVV10", "program": "dft", "known_error": "In our tests on 74 crystals, 83 quadrupole couplings of various elements lay typically 10% from the measured ones, and within 25% four times in five, though small ones can be far off."}, "notes": ["The gradients are for atoms at rest. Vzz is the tensor's principal value of largest size. A coupling is the size of eQVzz/h, for the isotope's tabulated quadrupole moment Q (Stone, IAEA, INDC(NDS)-0833, 2021). A site's number counts its element's sites in the structure's order.", "Spin–orbit coupling is left out, which can move the gradients at and beside Pt. In our tests it moved some heavy elements' by next to nothing, and Bi's in Bi₂Se₃ by over half.", "Our tests had no ²H, and no ¹⁴N in a molecule. Where water or a CH₃, NH₃ or NH₄ group turns, a measured coupling is an average, and can be far smaller.", "The remaining notes are on the crystal's structure and ground state.", "In a crystal of molecules, the gap in r²SCAN+rVV10 was typically 35 to 45% narrower than by G₀W₀ in our tests."], "caution": "Some of these results are doubtful; see the notes after them.", "structure": {"cell": {"a": 6.635, "b": 8.024, "c": 16.568, "alpha": 78.74, "beta": 81.72, "gamma": 72.25}, "sites": [["N", "2i", 0.1257, 0.0236, 0.1898], ["N", "2i", 0.2837, 0.1927, 0.2998], ["N", "2i", 0.3187, 0.7167, 0.3998], ["H", "2i", 0.0153, 0.9625, 0.1839], ["H", "2i", 0.0887, 0.2769, 0.0324], ["H", "2i", 0.1055, 0.7872, 0.9637], ["H", "2i", 0.0967, 0.1945, 0.9082], ["H", "2i", 0.1332, 0.2826, 0.8148], ["H", "2i", 0.2015, 0.2339, 0.5754], ["H", "2i", 0.2096, 0.0775, 0.4593], ["H", "2i", 0.249, 0.5367, 0.5458], ["H", "2i", 0.2422, 0.7152, 0.1511], ["H", "2i", 0.3184, 0.0585, 0.32], ["H", "2i", 0.3175, 0.885, 0.009], ["H", "2i", 0.3432, 0.5128, 0.286], ["H", "2i", 0.3995, 0.213, 0.254], ["H", "2i", 0.3805, 0.0627, 0.8425], ["H", "2i", 0.4145, 0.1681, 0.9722], ["H", "2i", 0.4756, 0.6599, 0.0234], ["H", "2i", 0.5073, 0.6793, 0.1704], ["Pt", "2i", 0.0068, 0.2513, 0.237], ["C", "2i", 0.2308, 0.2955, 0.5122], ["C", "2i", 0.2359, 0.2071, 0.4474], ["C", "2i", 0.2592, 0.463, 0.4965], ["C", "2i", 0.2771, 0.2852, 0.3664], ["C", "2i", 0.2976, 0.5378, 0.4149], ["C", "2i", 0.3106, 0.4516, 0.3487], ["C", "2i", 0.32, 0.9438, 0.1665], ["C", "2i", 0.3765, 0.7702, 0.1363], ["C", "2i", 0.4427, 0.788, 0.0434], ["O", "2i", 0.0346, 0.2006, 0.0075], ["O", "2i", 0.1519, 0.1687, 0.8515], ["O", "2i", 0.2835, 0.7956, 0.4587], ["O", "2i", 0.3704, 0.7814, 0.3289], ["O", "2i", 0.4682, 0.017, 0.1693], ["Cl", "2i", 0.1409, 0.9093, 0.6508], ["Cl", "2i", 0.1553, 0.4854, 0.7092], ["Cl", "2i", 0.1623, 0.4119, 0.1253], ["Cl", "2i", 0.2938, 0.6936, 0.8331]], "relaxed_in": "r²SCAN+rVV10", "starting_structure": "a measured one from the Crystallography Open Database"}, "values": {"sites": {"N1": {"Vzz_1e21_V_per_m2": -3.87, "asymmetry": 0.49, "isotope": "14N", "quadrupole_coupling_size_MHz": 1.91, "highest_NQR_line_MHz": 1.67}, "N2": {"Vzz_1e21_V_per_m2": 2.25, "asymmetry": 0.25, "isotope": "14N", "quadrupole_coupling_size_MHz": 1.11, "highest_NQR_line_MHz": 0.907}, "N3": {"Vzz_1e21_V_per_m2": -2.47, "asymmetry": 0.19, "isotope": "14N", "quadrupole_coupling_size_MHz": 1.22, "highest_NQR_line_MHz": 0.974}, "H1": {"Vzz_1e21_V_per_m2": 3.07, "asymmetry": 0.15, "isotope": "2H", "quadrupole_coupling_size_MHz": 0.212, "highest_NQR_line_MHz": 0.167}, "H2": {"Vzz_1e21_V_per_m2": 3.83, "asymmetry": 0.14, "isotope": "2H", "quadrupole_coupling_size_MHz": 0.264, "highest_NQR_line_MHz": 0.208}, "H3": {"Vzz_1e21_V_per_m2": 4.17, "asymmetry": 0.12, "isotope": "2H", "quadrupole_coupling_size_MHz": 0.288, "highest_NQR_line_MHz": 0.225}, "H4": {"Vzz_1e21_V_per_m2": 2.85, "asymmetry": 0.09, "isotope": "2H", "quadrupole_coupling_size_MHz": 0.197, "highest_NQR_line_MHz": 0.152}, "H5": {"Vzz_1e21_V_per_m2": 3.61, "asymmetry": 0.09, "isotope": "2H", "quadrupole_coupling_size_MHz": 0.249, "highest_NQR_line_MHz": 0.192}, "H6": {"Vzz_1e21_V_per_m2": 2.83, "asymmetry": 0.05, "isotope": "2H", "quadrupole_coupling_size_MHz": 0.195, "highest_NQR_line_MHz": 0.149}, "H7": {"Vzz_1e21_V_per_m2": 2.74, "asymmetry": 0.08, "isotope": "2H", "quadrupole_coupling_size_MHz": 0.19, "highest_NQR_line_MHz": 0.146}, "H8": {"Vzz_1e21_V_per_m2": 2.79, "asymmetry": 0.03, "isotope": "2H", "quadrupole_coupling_size_MHz": 0.193, "highest_NQR_line_MHz": 0.146}, "H9": {"Vzz_1e21_V_per_m2": 2.74, "asymmetry": 0.03, "isotope": "2H", "quadrupole_coupling_size_MHz": 0.189, "highest_NQR_line_MHz": 0.144}, "H10": {"Vzz_1e21_V_per_m2": 2.98, "asymmetry": 0.07, "isotope": "2H", "quadrupole_coupling_size_MHz": 0.206, "highest_NQR_line_MHz": 0.158}, "H11": {"Vzz_1e21_V_per_m2": 2.78, "asymmetry": 0.01, "isotope": "2H", "quadrupole_coupling_size_MHz": 0.192, "highest_NQR_line_MHz": 0.145}, "H12": {"Vzz_1e21_V_per_m2": 2.87, "asymmetry": 0.06, "isotope": "2H", "quadrupole_coupling_size_MHz": 0.198, "highest_NQR_line_MHz": 0.152}, "H13": {"Vzz_1e21_V_per_m2": 3.05, "asymmetry": 0.06, "isotope": "2H", "quadrupole_coupling_size_MHz": 0.211, "highest_NQR_line_MHz": 0.161}, "H14": {"Vzz_1e21_V_per_m2": 1.86, "asymmetry": 0.14, "isotope": "2H", "quadrupole_coupling_size_MHz": 0.129, "highest_NQR_line_MHz": 0.101}, "H15": {"Vzz_1e21_V_per_m2": 2.83, "asymmetry": 0.03, "isotope": "2H", "quadrupole_coupling_size_MHz": 0.196, "highest_NQR_line_MHz": 0.148}, "H16": {"Vzz_1e21_V_per_m2": 2.81, "asymmetry": 0.02, "isotope": "2H", "quadrupole_coupling_size_MHz": 0.194, "highest_NQR_line_MHz": 0.147}, "H17": {"Vzz_1e21_V_per_m2": 2.64, "asymmetry": 0.02, "isotope": "2H", "quadrupole_coupling_size_MHz": 0.183, "highest_NQR_line_MHz": 0.138}, "Pt": {"Vzz_1e21_V_per_m2": null}, "C1": {"Vzz_1e21_V_per_m2": 3.07, "asymmetry": 0.04}, "C2": {"Vzz_1e21_V_per_m2": 3.57, "asymmetry": 0.27}, "C3": {"Vzz_1e21_V_per_m2": 3.45, "asymmetry": 0.32}, "C4": {"Vzz_1e21_V_per_m2": -2.87, "asymmetry": 0.32}, "C5": {"Vzz_1e21_V_per_m2": -2.96, "asymmetry": 0.79}, "C6": {"Vzz_1e21_V_per_m2": 2.96, "asymmetry": 0.17}, "C7": {"Vzz_1e21_V_per_m2": 3.49, "asymmetry": 0.87}, "C8": {"Vzz_1e21_V_per_m2": 1.33, "asymmetry": 0.83}, "C9": {"Vzz_1e21_V_per_m2": 1.15, "asymmetry": 0.04}, "O1": {"Vzz_1e21_V_per_m2": -15.4, "asymmetry": 0.71, "isotope": "17O", "quadrupole_coupling_size_MHz": 9.53, "highest_NQR_line_MHz": 2.65}, "O2": {"Vzz_1e21_V_per_m2": -11.6, "asymmetry": 0.88, "isotope": "17O", "quadrupole_coupling_size_MHz": 7.2, "highest_NQR_line_MHz": 1.94}, "O3": {"Vzz_1e21_V_per_m2": -22.3, "asymmetry": 0.63, "isotope": "17O", "quadrupole_coupling_size_MHz": 13.8, "highest_NQR_line_MHz": 3.88}, "O4": {"Vzz_1e21_V_per_m2": -21.0, "asymmetry": 0.78, "isotope": "17O", "quadrupole_coupling_size_MHz": 13.0, "highest_NQR_line_MHz": 3.57}, "O5": {"Vzz_1e21_V_per_m2": 13.1, "asymmetry": 0.15, "isotope": "17O", "quadrupole_coupling_size_MHz": 8.1, "highest_NQR_line_MHz": 2.42}, "Cl1": {"Vzz_1e21_V_per_m2": 29.5, "asymmetry": 0.05, "Vzz_axis": "towards a neighbouring Pt", "isotope": "35Cl", "quadrupole_coupling_size_MHz": 58.2, "highest_NQR_line_MHz": 29.1}, "Cl2": {"Vzz_1e21_V_per_m2": 23.7, "asymmetry": 0.16, "Vzz_axis": "towards a neighbouring Pt", "isotope": "35Cl", "quadrupole_coupling_size_MHz": 46.8, "highest_NQR_line_MHz": 23.5}, "Cl3": {"Vzz_1e21_V_per_m2": 26.0, "asymmetry": 0.16, "Vzz_axis": "towards a neighbouring Pt", "isotope": "35Cl", "quadrupole_coupling_size_MHz": 51.3, "highest_NQR_line_MHz": 25.7}, "Cl4": {"Vzz_1e21_V_per_m2": 26.9, "asymmetry": 0.11, "Vzz_axis": "towards a neighbouring Pt", "isotope": "35Cl", "quadrupole_coupling_size_MHz": 53.1, "highest_NQR_line_MHz": 26.6}}}, "ground_state": {"method": "r²SCAN+rVV10", "program": "dft", "energy_above_hull_meV_per_atom": 252, "magnetic_order": "none"}, "notes_on_the_results": {"notes": ["In 10²¹ V/m², Vzz comes out as −10.2 (asymmetry 0.13) at Pt. That isn't given as a value, since it's what is left of large parts that cancel, on which our codes have disagreed.", "By Löwdin's projections, Cl1's p orbital along the axis of Vzz holds 1.49 electrons, and the two across it 1.98 each on average; Cl3's p orbital along the axis of Vzz holds 1.54 electrons, and the two across it 1.95 each on average; Cl4's p orbital along the axis of Vzz holds 1.52 electrons, and the two across it 1.96 each on average. These counts move charge from anions to cations, so they compare only between sites with like neighbours, and to about 0.03 electron. In our tests such counts followed large changes of a gradient, but not always those of about 10%.", "Where the asymmetry is near 1, Vzz's sign and axis say little."]}, "run_times": {"this_property": ["r²SCAN+rVV10 single point with electric field gradients (78 atoms, 60 k-points): 2.0 min on 16 vCPUs (Intel Xeon).", "r²SCAN+rVV10 single point (78 atoms, 60 k-points): 95 s on 16 vCPUs (Intel Xeon).", "Together these used 58 vCPU-minutes."]}}